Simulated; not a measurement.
{"formula": "KYMnSe3", "space_group": "Cmcm", "property": "effective masses", "method": {"name": "r²SCAN+rVV10 without spin–orbit coupling or phonons, as the bare bands' conductivity masses, averaged over each edge's carriers at 300 K", "program": "The DFT code and BoltzTraP2 26.3.1"}, "notes": ["A carrier's mass is the harmonic mean over directions.", "The distance to the next band is the least at one k-point, among the states within 0.1 eV of the edge.", "The masses are averaged over magnetic domains.", "The moments are held in their order, which a real crystal may have lost at 300 K. Another order, even of nearly the same energy, can halve or double a heavy mass.", "The remaining notes are on the crystal's structure and ground state.", "Without a U, the gap in r²SCAN+rVV10 of a compound with moments on an open d shell can be several times too narrow.", "r²SCAN+rVV10 can choose the wrong magnetic order, or give one to a crystal that really has none."], "caution": "Some of these results are doubtful; see the notes after them.", "structure": {"cell": {"a": 4.143, "b": 14.411, "c": 10.968}, "sites": [["K", "4c", 0, 0.2551, 0.25], ["Y", "4a", 0, 0, 0], ["Mn", "4c", 0, 0.5372, 0.25], ["Se", "4c", 0, 0.9344, 0.25], ["Se", "8f", 0, 0.3701, 0.5604]], "relaxed_in": "r²SCAN+rVV10", "starting_structure": "a calculated one from the Alexandria database"}, "values": {"electron_mass_mₑ": 3.1, "electron_masses_by_direction_mₑ": {"along c": 2.1, "along a": 2.2, "along b": 16}, "electron_density_of_states_mass_mₑ": 4.9, "effective_density_of_conduction_states_at_300_K_per_cm3": 2.7e+20, "distance_to_the_next_conduction_band_of_its_spin_eV": 0.01, "hole_mass_mₑ": 2.2, "hole_masses_by_direction_mₑ": {"along b": 1.1, "along c": 3.8, "along a": 6.6}, "hole_density_of_states_mass_mₑ": 4.6, "effective_density_of_valence_states_at_300_K_per_cm3": 2.5e+20, "distance_to_the_next_valence_band_of_its_spin_eV": 0.0}, "ground_state": {"method": "r²SCAN+rVV10", "program": "dft", "energy_above_hull_meV_per_atom": 24, "magnetic_order": "antiferromagnetic"}, "notes_on_the_results": {"notes": ["The magnetic cell is twice as large as the crystal's primitive cell. That folds the bands, so the next band can be the same one, brought from another wavevector."], "on_the_method": {"known_error": "We have no test on magnets or on bands as narrow as its electrons', whose masses depend strongly on the functional, and whose real carriers often hop as small polarons."}}, "run_times": {"this_property": ["r²SCAN+rVV10 single point with band energies, 7 runs (24 atoms, 60 k-points, spin-polarised): from 42 s (bands at 2 k-points) to 12 min (bands at 320 k-points) on 16 vCPUs (Intel Xeon), summing to 35 min.", "BoltzTraP2, band interpolation and Boltzmann transport (24 atoms, 24 bands, 733 irreducible k-points): 21 s on 4 vCPUs (AMD EPYC).", "Together these used 9.4 vCPU-hours."]}}